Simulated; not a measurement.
{"formula": "La2CuO4", "space_group": "I4/mmm", "property": "a calculation that gave no result", "of": {"calculation": "a core-hole calculation", "settings": {"element": "O", "functional": "hse06"}}, "method": {"name": "a core-hole calculation in HSE06, for the crystal as relaxed in r²SCAN", "program": "dft"}, "notes": ["The remaining notes are on the crystal's structure and ground state.", "r²SCAN can choose the wrong magnetic order, or give one to a crystal that really has none."], "caution": "The crystal's structure or ground state is in some doubt; see the notes after the results.", "structure": {"cell": {"a": 3.993, "c": 12.612}, "sites": [["La", "4e", 0, 0, 0.3517], ["Cu", "2a", 0, 0, 0], ["O", "4c", 0, 0.5, 0], ["O", "4d", 0, 0.5, 0.25]], "relaxed_in": "r²SCAN", "starting_structure": "a calculated one from the Materials Project"}, "ground_state": {"method": "r²SCAN", "program": "dft", "energy_above_hull_meV_per_atom": 0, "magnetic_order": "antiferromagnetic"}, "notes_on_the_results": {"notes": ["The DFT code gave no binding energy, since with the hole the supercell's moments or occupations changed by more than it allows for a hole.", "The remaining notes are on the crystal's structure and ground state.", "Without a U, the gap in r²SCAN of a compound with moments on an open d shell can be several times too narrow."]}, "run_times": {"this_calculation": ["HSE06 single point (14 atoms, 48 k-points, spin-polarised): 20 s on 16 vCPUs (AMD EPYC).", "PBEsol+U DFPT permittivity and Born charges with their ground state (14 atoms, 200 k-points, 800-point k-mesh for the field's response in a reduced basis, spin-polarised): 5.5 min on 16 vCPUs (AMD EPYC).", "pydefect, image-charge correction: 2 s on 4 vCPUs (AMD EPYC).", "HSE06 ΔSCF core-level binding energy from a ground state and a core-hole run, with its final state rejected (56 atoms, 12 k-points, spin-polarised): 2.1 h on 32 vCPUs (AMD EPYC).", "Together these used 68 vCPU-hours."]}}